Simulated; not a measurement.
{"material": "amorphous SiO₂/largely crystalline HfO₂ with an oxide layer of 50% Dy and 50% Ta", "family": "dipole layers between amorphous silica and largely crystalline hafnia", "design": {"dopant": "Ta", "codopant": "Dy", "share": 50}, "added_cations_1e14_per_cm2": {"Dy": 3.63, "Ta": 3.63}, "method": "Learned potentials made this structure. NEP89 quenched the two films, and PET-MAD relaxed them, and then, with every mass set to 25 u, melted the middle of the stack at 5000 K, held it at 3200 K for 4.5 ps, cooled it to 1400 K in 9 ps and then to 100 K, and relaxed it. r²SCAN in our DFT code at 500 eV (PAW, Γ point, dipole correction) then relaxed it for up to 12 steps, towards 0.12 eV/Å. Atoms tagged 0 stayed where the potentials put them, and those tagged 2 moved as one body. The undoped stacks' and crystalline oxides' values were calculated beforehand in our DFT code, with the same PAW files. A threshold shift is the vacuum step of a blank, which is the same stack with a layer of HfO₂, less this stack's. The learned potential is poor for open 4f shells, so it melted Y in place of Dy, and only the DFT relaxation tells the two apart. There Dy is trivalent, with its 4f electrons held in the core, so their levels are left out of the gap.", "check_against_measurements": "This method missed its check: for six elements, differences between mean shifts were 0.32 V off, where 0.25 was allowed and predicting no change gives 0.44. That supports a large change's direction, and not its size. The other quantities are unchecked. Measured with Dy alone, in other stacks: about −0.25 V from a 1 nm cap, of which an unknown share reached the interface (Van Elshocht et al., Journal of Vacuum Science and Technology B 27, 209, 2009).", "limits": "There is no silicon channel, gate metal or fixed charge, and the layer was put at the interface by hand. The potentials have no explicit long-range electrostatics. PET-MAD's energies favour large dipoles more than r²SCAN's do, so it probably exaggerates differences between layers. The slab's free faces can set its gap. The melt's height is fixed by an assumed volume for each oxide, which the added thickness mostly repeats.", "note": "This is one small glass. Its step scatters from glass to glass by 0.6 to 1.2 V, depending on the layer, so only the mean of many is a prediction. A state's shares are as our DFT code divides it among the atoms, and another division would give other shares.", "caution": "Some of these results are doubtful; see the notes after them.", "zero_of_the_shifts": "The blank only adds HfO₂ to HfO₂, which should shift nothing, yet its vacuum step lies 0.26 ± 0.05 V from that of the stack with no layer, for an unknown cause. So the zero of these shifts is unsure by about that much, and those from the blank were mostly more negative than the measured ones. This layer's mean shift is negative from the blank and positive from the stack with no layer, so the calculation doesn't show which way it moves a threshold.", "threshold_shift_of_all_cells_V": {"mean": -0.116, "standard_error": 0.074, "cells": 128, "mean_from_the_stack_with_no_layer": 0.149}, "r2SCAN": {"vacuum_step_hafnia_less_silica_eV": 1.247, "slab_gap_eV": 1.885, "highest_filled_state_shares": {"Si": 0.0, "O": 0.96, "Hf": 0.04, "Ta": 0.0, "Dy": 0.0}, "lowest_empty_state_shares": {"Si": 0.42, "O": 0.5, "Hf": 0.0, "Ta": 0.06, "Dy": 0.01}, "threshold_shift_V": -3.339, "largest_force_left_eV_per_angstrom": 0.313, "dopants": {"Dy": {"effective_coordination_number": 5.23, "oxygen_bond_angstrom": 2.283, "share_of_its_oxygens_on_Si": 0.33, "share_of_its_oxygens_on_Hf": 0.5}, "Ta": {"effective_coordination_number": 5.18, "oxygen_bond_angstrom": 1.956, "share_of_its_oxygens_on_Si": 0.24, "share_of_its_oxygens_on_Hf": 0.67}}, "Si_O_Si_bridges": 40, "oxygens_on_one_Si": 15, "O_O_bonds": 0}, "structure_from_the_learned_potentials": {"cell_angstrom": [10.5, 10.5, 30.0], "elements": "Si O Si Si Si O O O O Si O O Si O O O O O Si O O Si O O Si Si O Si O Si O O O O Si O O Si O Si O O O Si Si O Si Si Si O Si O O O Si O O O O O O O O Si O O O O O Si O O O Hf Hf Hf Hf Hf Hf O Hf O Hf O O O O O Hf Hf O O O O Hf O O O Hf O O O O O Hf O O O O Hf Hf Hf Hf O O O O O O O O Hf O Hf O O O Hf O O O O Hf O O O O Hf O Hf O O Hf O Ta O O O Dy O O O O Ta Ta O O O O Dy O Ta Dy O O Dy O O", "tags": "111101100011101111100011001001100010010001111001001111000110010000110111121221211111212122211222211112121211212212112211112112211122112222221222111111111111111111111111", "positions_angstrom": [[9.364, 9.149, 17.22], [7.597, 1.919, 12.261], [8.245, 8.692, 12.209], [1.032, 7.421, 9.978], [8.864, 7.868, 6.574], [10.273, 1.8, 12.224], [0.102, 6.235, 10.375], [5.533, 2.681, 6.911], [7.373, 4.471, 6.271], [2.384, 2.802, 9.127], [9.481, 6.505, 15.367], [9.326, 4.033, 10.487], [5.135, 4.672, 12.035], [10.433, 10.126, 8.802], [5.682, 0.788, 10.758], [8.834, 1.128, 10.057], [8.355, 8.237, 10.658], [3.312, 1.577, 9.891], [7.521, 7.461, 9.509], [9.747, 3.645, 5.622], [7.304, 3.575, 8.715], [9.928, 2.061, 6.002], [9.258, 7.811, 13.11], [0.841, 8.481, 14.514], [4.35, 5.27, 9.031], [6.373, 3.944, 7.422], [1.419, 8.457, 11.079], [0.784, 9.171, 7.79], [3.167, 4.187, 8.912], [2.301, 3.751, 12.566], [9.781, 4.932, 12.888], [6.188, 0.344, 5.892], [8.029, 0.079, 7.738], [1.421, 7.861, 8.475], [10.367, 4.854, 11.417], [2.064, 2.247, 7.663], [4.922, 0.519, 8.245], [6.023, 1.627, 12.122], [10.311, 8.581, 6.653], [8.949, 4.845, 6.404], [3.718, 6.763, 9.11], [0.149, 2.342, 18.224], [6.069, 5.756, 12.728], [8.478, 4.563, 9.241], [4.483, 0.456, 9.749], [1.906, 10.106, 7.107], [2.13, 1.106, 6.53], [8.91, 1.211, 11.695], [5.07, 1.144, 6.745], [5.334, 5.141, 7.762], [4.406, 7.918, 10.167], [3.856, 9.449, 9.938], [5.448, 3.109, 12.072], [7.689, 5.888, 9.721], [7.746, 10.481, 6.132], [3.649, 1.097, 5.946], [9.071, 6.394, 5.899], [5.049, 5.04, 10.454], [5.456, 0.763, 13.349], [9.815, 1.931, 7.631], [0.899, 1.515, 5.531], [1.447, 4.495, 11.431], [9.45, 4.824, 7.961], [9.256, 0.728, 8.57], [8.181, 7.773, 8.059], [7.981, 8.925, 5.692], [9.009, 0.131, 17.711], [2.696, 2.208, 12.458], [8.751, 1.072, 5.415], [9.783, 7.916, 14.635], [5.972, 7.893, 9.743], [1.064, 2.582, 9.936], [3.508, 5.848, 18.4], [7.108, 9.2, 24.156], [6.504, 4.068, 18.572], [8.858, 6.616, 23.057], [5.356, 1.364, 23.055], [3.626, 2.288, 20.361], [5.356, 6.613, 23.058], [7.336, 9.142, 20.187], [7.045, 0.505, 20.122], [0.902, 5.017, 16.063], [2.066, 8.785, 16.274], [0.297, 5.61, 18.503], [1.855, 10.495, 24.526], [1.839, 1.463, 20.887], [0.111, 5.207, 22.578], [5.821, 0.18, 18.456], [0.107, 9.202, 24.157], [1.856, 6.614, 23.062], [0.104, 10.456, 22.573], [7.585, 2.391, 18.388], [1.882, 6.452, 20.907], [3.605, 10.452, 22.57], [0.107, 3.95, 24.159], [7.108, 2.477, 22.767], [1.854, 2.801, 24.582], [5.367, 6.574, 20.885], [5.366, 7.362, 13.765], [2.657, 6.854, 16.198], [8.939, 6.726, 20.9], [8.858, 8.051, 24.584], [0.451, 8.847, 17.318], [5.356, 10.492, 24.527], [7.079, 7.245, 19.993], [0.108, 7.733, 22.767], [7.79, 1.363, 15.679], [2.51, 0.222, 16.093], [8.855, 10.493, 24.531], [3.645, 5.576, 20.323], [8.858, 1.365, 23.056], [3.607, 9.2, 24.155], [0.041, 5.653, 20.517], [1.857, 8.054, 24.585], [5.36, 1.325, 20.891], [3.418, 1.667, 18.458], [7.109, 10.45, 22.571], [3.606, 7.726, 22.769], [3.214, 3.834, 16.052], [3.72, 8.88, 17.518], [8.761, 4.125, 16.523], [4.8, 6.725, 17.034], [0.106, 2.484, 22.764], [9.224, 5.928, 17.406], [2.163, 10.186, 12.902], [7.108, 7.727, 22.768], [8.854, 5.242, 24.528], [10.096, 4.229, 14.807], [4.988, 3.885, 19.9], [6.002, 8.057, 15.495], [5.357, 2.8, 24.581], [3.603, 5.2, 22.575], [0.011, 2.075, 20.207], [5.978, 7.396, 18.384], [7.104, 5.201, 22.573], [3.606, 2.477, 22.767], [5.355, 5.242, 24.531], [3.606, 3.949, 24.158], [8.858, 2.801, 24.584], [1.854, 1.366, 23.053], [3.68, 8.614, 14.218], [5.357, 8.052, 24.582], [7.107, 3.948, 24.156], [1.857, 5.244, 24.538], [2.335, 8.248, 12.954], [8.827, 1.218, 20.794], [7.867, 5.47, 18.882], [1.541, 3.91, 13.977], [6.784, 10.146, 14.915], [1.973, 6.503, 13.457], [10.217, 2.373, 15.482], [5.031, 0.599, 15.852], [5.77, 4.949, 17.059], [8.958, 2.026, 16.919], [4.266, 0.214, 17.498], [4.515, 5.952, 14.915], [4.013, 7.672, 11.758], [6.798, 8.676, 12.93], [8.979, 9.07, 15.541], [1.394, 0.884, 11.229], [9.886, 3.838, 20.456], [2.698, 5.293, 15.036], [1.861, 3.918, 17.807], [2.388, 3.898, 19.99], [8.672, 7.85, 17.883], [3.398, 0.941, 14.252], [3.651, 4.654, 12.779], [8.827, 10.185, 12.279]]}, "structure_after_r2SCAN": {"cell_angstrom": [10.5, 10.5, 30.0], "elements": "Si O Si Si Si O O O O Si O O Si O O O O O Si O O Si O O Si Si O Si O Si O O O O Si O O Si O Si O O O Si Si O Si Si Si O Si O O O Si O O O O O O O O Si O O O O O Si O O O Hf Hf Hf Hf Hf Hf O Hf O Hf O O O O O Hf Hf O O O O Hf O O O Hf O O O O O Hf O O O O Hf Hf Hf Hf O O O O O O O O Hf O Hf O O O Hf O O O O Hf O O O O Hf O Hf O O Hf O Ta O O O Dy O O O O Ta Ta O O O O Dy O Ta Dy O O Dy O O", "tags": "111101100011101111100011001001100010010001111001001111000110010000110111121221211111212122211222211112121211212212112211112112211122112222221222111111111111111111111111", "positions_angstrom": [[9.921, 9.21, 17.174], [7.653, 1.25, 12.453], [8.609, 8.739, 12.154], [1.193, 7.36, 9.988], [8.864, 7.868, 6.574], [10.256, 1.984, 12.223], [0.193, 6.216, 10.342], [5.533, 2.681, 6.911], [7.373, 4.471, 6.271], [2.384, 2.802, 9.127], [9.924, 6.541, 15.355], [9.392, 4.064, 10.498], [5.496, 4.743, 11.946], [10.433, 10.126, 8.802], [5.628, 0.839, 10.794], [8.793, 1.22, 10.028], [8.476, 8.149, 10.652], [3.278, 1.544, 9.862], [7.582, 7.436, 9.523], [9.747, 3.645, 5.622], [7.304, 3.575, 8.715], [9.928, 2.061, 6.002], [9.54, 7.845, 13.125], [1.212, 8.496, 14.456], [4.35, 5.27, 9.031], [6.373, 3.944, 7.422], [1.67, 8.326, 11.111], [0.784, 9.171, 7.79], [3.167, 4.187, 8.912], [2.588, 3.868, 12.47], [10.045, 4.93, 12.885], [6.188, 0.344, 5.892], [8.029, 0.079, 7.738], [1.421, 7.861, 8.475], [10.536, 4.833, 11.38], [2.064, 2.247, 7.663], [4.922, 0.519, 8.245], [6.092, 1.638, 12.142], [10.311, 8.581, 6.653], [8.949, 4.845, 6.404], [3.718, 6.763, 9.11], [0.74, 2.52, 18.189], [6.38, 5.92, 12.533], [8.505, 4.544, 9.258], [4.474, 0.461, 9.75], [1.906, 10.106, 7.107], [2.13, 1.106, 6.53], [9.048, 1.141, 11.654], [5.07, 1.144, 6.745], [5.334, 5.141, 7.762], [4.496, 7.931, 10.133], [3.903, 9.439, 9.892], [6.11, 3.246, 11.948], [7.706, 5.862, 9.712], [7.746, 10.481, 6.132], [3.649, 1.097, 5.946], [9.071, 6.394, 5.899], [5.13, 5.021, 10.392], [5.37, 1.074, 13.442], [9.815, 1.931, 7.631], [0.899, 1.515, 5.531], [1.669, 4.593, 11.369], [9.45, 4.824, 7.961], [9.256, 0.728, 8.57], [8.181, 7.773, 8.059], [7.981, 8.925, 5.692], [9.701, 0.215, 17.695], [2.884, 2.306, 12.366], [8.751, 1.072, 5.415], [10.148, 7.968, 14.627], [6.039, 7.903, 9.662], [1.076, 2.618, 9.965], [4.104, 5.933, 18.294], [7.786, 9.498, 24.072], [7.118, 4.172, 18.516], [9.536, 6.914, 22.973], [6.033, 1.662, 22.97], [4.269, 2.558, 20.352], [6.034, 6.912, 22.974], [7.968, 9.357, 20.043], [7.694, 0.726, 20.12], [1.427, 5.087, 16.023], [2.647, 8.889, 16.184], [0.936, 5.757, 18.439], [2.532, 10.793, 24.441], [2.504, 1.713, 20.824], [0.789, 5.505, 22.493], [6.294, 0.338, 18.487], [0.785, 9.501, 24.072], [2.534, 6.912, 22.977], [0.781, 10.755, 22.488], [8.17, 2.447, 18.408], [2.564, 6.744, 20.81], [4.282, 10.75, 22.486], [0.785, 4.248, 24.074], [7.785, 2.775, 22.682], [2.532, 3.099, 24.498], [6.015, 6.86, 20.794], [5.735, 7.513, 13.695], [3.176, 6.911, 16.15], [9.616, 6.979, 20.777], [9.536, 8.35, 24.499], [0.996, 8.824, 17.18], [6.034, 10.791, 24.443], [7.741, 7.455, 19.878], [0.785, 8.031, 22.682], [8.312, 1.38, 15.744], [2.904, 0.365, 16.114], [9.532, 10.791, 24.447], [4.306, 5.848, 20.265], [9.536, 1.663, 22.972], [4.285, 9.498, 24.071], [0.73, 5.903, 20.468], [2.534, 8.352, 24.501], [6.024, 1.63, 20.817], [3.962, 1.94, 18.428], [7.786, 10.748, 22.487], [4.284, 8.024, 22.685], [3.642, 3.711, 15.745], [4.203, 9.043, 17.48], [9.3, 4.188, 16.568], [5.387, 6.79, 16.965], [0.784, 2.783, 22.679], [9.814, 6.01, 17.424], [2.432, 10.258, 12.943], [7.785, 8.025, 22.683], [9.531, 5.541, 24.444], [10.528, 4.321, 14.816], [5.621, 4.141, 19.832], [6.401, 8.255, 15.373], [6.034, 3.099, 24.496], [4.28, 5.498, 22.491], [0.657, 2.312, 20.198], [6.585, 7.501, 18.255], [7.782, 5.499, 22.488], [4.283, 2.776, 22.683], [6.032, 5.54, 24.446], [4.283, 4.247, 24.074], [9.536, 3.099, 24.5], [2.532, 1.664, 22.968], [4.028, 8.632, 14.196], [6.035, 8.35, 24.497], [7.784, 4.247, 24.072], [2.534, 5.542, 24.453], [2.627, 8.386, 12.967], [9.472, 1.462, 20.737], [8.444, 5.576, 18.862], [1.896, 4.014, 13.905], [7.017, 10.454, 14.811], [2.412, 6.522, 13.476], [10.72, 2.448, 15.436], [5.419, 0.951, 15.93], [6.365, 5.017, 16.978], [9.544, 2.075, 16.94], [4.745, 0.398, 17.565], [5.008, 6.019, 14.823], [4.269, 7.735, 11.736], [7.173, 8.954, 12.868], [9.417, 9.131, 15.544], [1.459, 0.984, 11.405], [10.555, 4.086, 20.38], [3.147, 5.418, 14.936], [2.495, 4.091, 17.814], [3.018, 4.16, 19.987], [9.234, 7.936, 17.9], [3.574, 1.686, 14.614], [4.033, 4.608, 12.721], [9.524, 10.078, 11.907]]}, "notes_on_the_results": {"known_limit": "Where our DFT code holds a lanthanide's 4f shell in the core, it uses pslibrary's PAW files with an added f projector. That projector was set by agreement with VASP, so a repeat in VASP isn't wholly independent. "}, "run_times": ["melt and quench of 2 cells with the learned potential PET-MAD, 64 runs (168 atoms): 2,017 to 6,355 s each on 4 vCPUs (AMD EPYC, Intel Xeon).", "r²SCAN relaxation in our DFT code, 128 runs (168 atoms): 111 to 1,017 s each on 16 vCPUs (AMD EPYC, Intel Xeon).", "HSE06 single point in our DFT code, 4 runs (168 atoms): 610 to 1,222 s each on 16 vCPUs (AMD EPYC, Intel Xeon)."]}